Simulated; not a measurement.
{"formula": "NdBi2O4Br", "space_group": "P4/mmm", "property": "point defect", "of": {"defect": "Se on Br's site"}, "method": {"name": "r²SCAN supercell at one k-point, searched from several starting structures in PBEsol, relaxed in VASP, given its energies by single points in our DFT code, corrected for its size, and set against HSE06's band edges", "program": "VASP 6.6.1 for the supercells' structures, with our DFT code for their energies, our DFT code for the band edges and the permittivity, and pydefect 0.10.1 for the correction", "known_error": "Twenty-four acceptors' levels were 0.26 eV from measured ones on average, and mostly too deep, and localised holes were up to 0.8 eV too deep; formation energies were 0.5 eV off for Schottky and Frenkel pairs, nearly all in halides, and a like calculation of neutral oxygen vacancies was 0.8 eV off. All those tests but the oxygen vacancies' had VASP's energies for the supercells, and not our DFT code's. The cells weren't relaxed again in our DFT code, which would usually change the energies only slightly. A capture's relaxation and emission peak are more sensitive to that."}, "notes": ["Charges from +1 to −1 were calculated, in a supercell of 64 atoms whose images lie 11.2 Å apart. There, at one mean-value k-point, away from Γ, VASP relaxed nine defect structures with PBEsol, and then, with r²SCAN, the best at each charge that the defect held. A relaxation stops, often at its first step in the second functional, once it is predicted to gain under 4 meV more in the first or 8 meV in the second, and that gain is counted. One that runs out of steps may have up to 50 meV left. The size correction (after Kumagai and Oba) uses a static permittivity of 15 to 35 by axis.", "The competing phases have Nd only as trivalent, so a real phase with another valence could raise the defect's least cost.", "Only the nearest neighbours are listed, so longer bonds may be left out.", "The remaining notes are on the crystal's structure and ground state.", "Nd is calculated as trivalent, with its 4f electrons held in the core, so their moment and levels are left out. Its PAW file is pslibrary's, regenerated with an added f projector that was set by agreement with VASP.", "The gap in r²SCAN is typically 20 to 30% too narrow, by our tests.", "With spin–orbit coupling a gap in r²SCAN is usually too narrow, so it needn't be nearer the real one than the gap without.", "The ground state's values with spin–orbit coupling are our DFT code's without it, plus the changes that VASP finds in r²SCAN, since our DFT code can't add it with our PAW files that hold 4f electrons in the core."], "caution": "The crystal's structure or ground state is in some doubt; see the notes after the results.", "values": {"host_band_gap_eV": 2.14, "stable_charges": null, "transition_levels": [{"charges": "0/-1", "above_valence_band_eV": 1.14, "below_conduction_band_eV": 1.0, "kind": "hole localised at the defect"}], "formation_energy_with_fermi_level_at_valence_band_top_eV": {"0": 0.62, "-1": 1.76}, "formation_energy_with_fermi_level_in_mid_gap_eV": 0.62, "growth_for_these_energies": {"favours_the_defect": "most", "chemical_potentials_from_elements_at_0_K_eV": {"Se": -0.04, "Br": -1.72}, "in_equilibrium_with": ["solid Nd₃Bi₅O₁₂ (structure by analogy)", "solid Bi₂Se₃ from the Materials Project", "solid Nd₂(SeO₃)₃ from the Materials Project", "solid Nd₄O₄Se₃ from the Materials Project"]}, "unpaired_electrons": {"0": 1, "-1": 0}, "capture_of_a_carrier": {"charge_before": 0, "captures": "electron", "zero_phonon_line_eV": 1.0, "relaxation_energy_eV": 0.41, "mean_phonon_energy_meV": 36, "huang_rhys_factor": 11.6, "classical_barrier_to_nonradiative_capture_eV": 0.21, "emission_peak_if_radiative_eV": 0.59, "emission_width_at_300_K_eV": 0.37}}, "structure": {"cell": {"a": 3.945, "c": 9.344}, "sites": [["Nd", "1a", 0, 0, 0], ["Bi", "2h", 0.5, 0.5, 0.272], ["O", "4i", 0, 0.5, 0.1571], ["Br", "1b", 0, 0, 0.5]], "relaxed_in": "r²SCAN", "starting_structure": "a measured one from the Crystallography Open Database"}, "ground_state": {"method": "r²SCAN", "program": "our DFT code", "energy_above_hull_meV_per_atom": 0, "magnetic_order_without_4f_moments": "none"}, "notes_on_the_results": {"notes": ["Aligned by the mean electrostatic potential, HSE06's valence-band top lies 0.41 eV below r²SCAN's, and its conduction-band bottom 0.12 eV above r²SCAN's, whose gap is 1.61 eV with the supercell's settings. These values leave out spin–orbit coupling, which narrows the ground state's gap by 0.17 eV. The 4f electrons of Nd are held in the core, so any band edge, level or trapping that they would bring is left out. Unless it is said below, a deep level stays put while those edges move, so its depth changes by that edge's shift.", "The formation energies and levels are from single points in our DFT code with r²SCAN, at the same k-point, on the structures that VASP relaxed: the perfect cell's and the defect's at charges of +1, 0 and −1, and also as the trapped hole distorts it. The elements' energies are our DFT code's too, as the chemical potentials are. The structures, the spins, the orbitals that decide which states count and the relaxation that follows a capture are VASP's. So are r²SCAN's own gap and band edges above. Our DFT code holds the 4f electrons of Nd in the core too, with an f projector that was set by agreement with VASP.", "At the level (0/−1) the hole is localised on a single Se (one with 8 Bi neighbours). Its energy is taken from the orbital that it empties, in the distorted cell with that orbital filled, since r²SCAN would spread it out, and moves with the valence-band top from r²SCAN to HSE06. It isn't known whether the defect can turn positive.", "At a charge of −1, it has 8 Bi at 3.43 to 3.47 Å, 8 O at 3.76 to 3.79 Å, 4 Br at 3.96 Å and 2 Nd at 4.70 Å, where Br had 8 Bi at 3.51 Å, 8 O at 3.76 Å, 4 Br at 3.95 Å and 2 Nd at 4.67 Å. At a charge of 0 the defect has the localised hole. 62% of its orbital is on one Se. The Se's 8 bonds to Bi, of 3.43 to 3.47 Å, lengthen by between 0.03 and 0.06 Å. Farther out, two Br at 3.96 Å move most, by 0.11 Å inwards.", "At a charge of 0 the defect can capture an electron from the conduction-band bottom, which frees 1.00 eV. The atoms then move, by 2.3 amu^½ Å in mass-weighted distance, and give 0.41 eV to phonons, so the emission peaks at 0.59 eV. Of that relaxation, 0.26 eV is the correction for the cell's size, mostly for the ions' polarisation beyond it. The motion and its forces are only those within the cell. By the forces that set off that motion, the phonons' mean energy is 36 meV, and so the Huang–Rhys factor is 12. That makes the band 0.29 eV wide at half its height in the cold, and 0.37 eV at 300 K. The two states' parabolas cross 0.21 eV up, which is the classical barrier to capture without light. Any error in HSE06's gap passes into these energies. Stiff modes rule the phonons' mean energy, so the Huang–Rhys factor is a lower bound. In our tests in GaN, this method's emission peaks were 0.15 to 0.9 eV too low.", "This method gives each carrier all of its band edge's move from r²SCAN to HSE06, or none of it, though a carrier may really take a part. Carriers in a wide orbital are given all of it, which raises the calculated state by 0.8 eV at a charge of +1, and may be too much. So the energy at a charge of +1 turns on that, and isn't settled. That leaves the list of stable charges unsettled.", "Br₂ and O₂ are taken as no richer than at 1000 K and 1 bar, and all else is at 0 K. With the Fermi level less than 0.37 eV below the conduction-band bottom its energy is below zero, so it would form until it had pushed the Fermi level back.", "With two or more holes, this defect may have a lower structure than the search found, since the atoms around it can then bond or move in more ways than were tried. So the values that this is likeliest to change aren't given, and the others are for the structures that were found.", "The remaining notes are on the crystal's structure and ground state.", "The ground state's band edges weren't searched for again with spin–orbit coupling, so its gap with that may be too wide."]}, "run_times": {"this_property": ["Our DFT code, r²SCAN single point, 2 runs (8 atoms): 5 s (64 k-points) and 6 s (256 k-points) on 4 vCPUs (Intel Xeon).", "Our DFT code, HSE06 single point with band energies (8 atoms, 64 k-points, bands at 1 k-point): 20 s on 16 vCPUs (Intel Xeon).", "Our DFT code, r²SCAN single point with band energies (8 atoms, 128 k-points, bands at 4 k-points): 5 s on 4 vCPUs (AMD EPYC).", "Our DFT code, r²SCAN DFPT Γ-point phonons, permittivity and Born charges with their ground state (8 atoms, 100 k-points, 400-point k-mesh for the field's response in a reduced basis, 1,176-point k-mesh for the sum of the electric susceptibility): 61 s on 16 vCPUs (AMD EPYC).", "pydefect, finite-size charge corrections, 17 runs: 2 to 5 s each on 4 vCPUs, summing to 52 s.", "Our DFT code, r²SCAN single point, 5 runs (64 atoms, 1 k-point): from 10 s to 42 s (spin-polarised) on 16 vCPUs (Intel Xeon), summing to 2.2 min.", "Our DFT code, r²SCAN single point with band energies (8 atoms, 128 k-points, bands at 18 k-points): 4 s on 16 vCPUs (Intel Xeon).", "Its runs, timed or not, include those on the perfect crystal, and any on an element, but not those behind its hull of competing phases."]}}